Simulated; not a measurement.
{"formula": "PuGe3", "space_group": "Pm-3m", "property": "phonon-limited electrical resistivity", "method": {"name": "Harmonic phonons and their coupling to each spin's electrons by linear response in PBEsol, without spin–orbit coupling, and then the Boltzmann equation with the spins held in the ground state's order, whose result our own script scales to the converged plasma energies", "program": "dft", "known_error": "It leaves out magnons and disorder of the spins, and in our tests it gave 0.24 to 0.79 times the measured resistivities of seven magnets that are ordered at 300 K, and Fe's current a polarisation of 21%, against 77% measured in a film (arXiv:2412.20531), but no crystal in those tests has f electrons among its bands."}, "notes": ["The mesh of phonons stands for a supercell 12 Å wide.", "The resistivity that is given without an axis is the inverse of the conductivity's mean over directions, any mean free path is a mean too, and each plasma energy a root mean square.", "Magnons and disorder of the spins are left out. They add to the resistivity and mix the two spins' currents, the more so the nearer the ordering temperature is, which isn't calculated here. PBEsol treats the f electrons of Pu as ordinary band electrons, which is wrong where they are nearly localised. Spin–orbit coupling, which mixes the spins, is left out too, and may matter with Pu.", "A magnet's phonons are interpolated plainly, with no correction from the mesh for the Fermi surface, which can put λ a fifth or more off.", "These numbers are for spins that are held in order, which can itself make directions differ. If the real crystal orders only below 300 K, or not at all, then at 300 K its current isn't polarised, and any disordered moments may scatter more than the phonons do.", "It's in PBEsol since we don't run r²SCAN's linear response on magnets.", "The remaining notes are on the crystal's structure and ground state.", "A partly filled 5f shell has several states in r²SCAN, and a calculation can end in one that is up to 0.1 eV per atom above the lowest, with another gap and another ranking of the magnetic orders. In our tests, r²SCAN's volumes for metals with moments on plutonium ran from 6% too small to 10% too large.", "The ground state's moments on plutonium are the spins alone, without the orbital moments that spin–orbit coupling brings. The real moments on plutonium, and their order, may be quite different, and in many such metals they vanish.", "DFT can miss strong correlation in the 5f bands of plutonium, so the real states at the Fermi level may be quite different.", "r²SCAN can give a metal moments that are too large, or that the real one lacks, and can choose the wrong order."], "caution": "Some of these results are doubtful; see the notes after them.", "structure": {"cell": {"a": 4.257}, "sites": [["Pu", "1a", 0, 0, 0], ["Ge", "3c", 0, 0.5, 0.5]], "relaxed_in": "r²SCAN", "starting_structure": "a calculated one from the Materials Project"}, "values": {"resistivity_300K_microohm_cm": 61, "resistivity_by_axis_300K_microohm_cm": {"a": 65, "b": 59, "c": 59}, "current_weighted_mean_free_path_300K_nm": 3.4, "size_of_the_currents_spin_polarisation_percent": 0, "carriers_by_spin": {"each": {"plasma_energy_eV": 1.8, "states_at_fermi_level_per_eV_per_atom": 0.86, "electron_phonon_coupling_lambda": 0.26, "transport_electron_phonon_coupling": 0.44}}}, "ground_state": {"method": "r²SCAN", "program": "dft", "energy_above_hull_meV_per_atom": 16, "magnetic_order": "antiferromagnetic"}, "notes_on_the_results": {"notes": ["The values aren't for the structure given, but for the one to which it relaxes again in PBEsol, where its volume is 5.7% smaller. The moments within its atoms' spheres are 5% below the ground state's.", "The two spins conduct alike along every direction, so the current isn't polarised.", "Any mean free path isn't scaled to the converged plasma energies, and its convergence wasn't checked. With an eighth of the points on the mesh for the Fermi surface, the resistivity differs by up to 6%. For any spin that carries much of the current, the full mesh's density of states is within 3% of the converged one. The phonons' own mesh wasn't refined. At q = (0, 0.25, 0.25) and q = (0.5, 0.25, 0.25) in the reciprocal axes of the cell that is given, where a distortion would double the magnetic cell, the phonons are merely interpolated, so an instability there could be missed.", "The remaining notes are on the crystal's structure and ground state.", "Learned potentials relaxed some other structures of this formula and put them higher, and DFT didn't calculate them, so one may still be lower.", "In its magnetic order, a distortion strains the crystal by up to 1.4%, which is averaged out in the structure that is given."]}, "run_times": {"this_property": ["PBEsol single point, 2 runs (8 atoms, spin-polarised): 10 s (54 k-points) and 51 s (588 k-points) on 4 vCPUs (Intel Xeon).", "PBEsol relaxation (8 atoms, 250 k-points, spin-polarised, 6 steps): 1.9 min on 4 vCPUs (Intel Xeon 6975P-C).", "PBEsol DFPT electron–phonon coupling with its ground state and Boltzmann resistivity (8 atoms, 216 k-points, 8-point q-mesh, 4,096-point fine k- and q-mesh, spin-polarised): 15 min on 60 vCPUs (Intel Xeon).", "Together these used 15 vCPU-hours."]}}